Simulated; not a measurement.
{"formula": "Na2PbVCl6", "space_group": "R3", "property": "magnetocrystalline anisotropy and orbital moments", "method": {"name": "r²SCAN with spin–orbit coupling, in the projected form, by second variation", "program": "dft", "known_error": "On insulators with first-row d³ or high-spin d⁵ ions in our tests, it missed the measured anisotropy by up to 0.35 meV per magnetic atom. On eight of those in the DFT code, second variation missed by up to 0.13 meV, which was half of that crystal's measured value, and gave the wrong sign for one with a tiny anisotropy. r²SCAN has no unique form for spins that can tilt. On 60 random magnets with small cells, in the DFT code but with older PAW data and coarser k-meshes, the spin–orbit part in its multicollinear form, which we trust less, differed from the projected form's by a median of 21%, and had the other sign for 6. In the projected form, second variation came within 10% of self-consistent runs for 56 of the 58 of those that had both."}, "notes": ["These values belong to the calculated collinear order, which may well not be the real one, and another order would have others.", "With so heavy an element, second variation can be a third off a self-consistent result.", "The anisotropy is for 0 K, and includes the dipolar energy. We haven't tested the orbital moments against measurements.", "The remaining notes are on the crystal's structure and ground state.", "In our tests on five chlorides and bromides, the gap in r²SCAN with a U was up to 1.5 eV too narrow.", "With spin–orbit coupling a gap in r²SCAN+U+rVV10 is usually too narrow, so it needn't be nearer the real one than the gap without.", "r²SCAN+U+rVV10 can choose the wrong magnetic order, or give one to a crystal that really has none."], "caution": "Some of these results are doubtful; see the notes after them.", "values": {"anisotropy_constant_MJ_per_m3": -0.0044, "anisotropy_energy_meV_per_magnetic_atom": -0.0069, "easy_plane_at_right_angles_to": "c", "direction_is_clear_of_the_known_error": false, "spin_magnetisation_T": 0.14, "orbital_moments_μB": {"spins along c": {"Pb": -0.008, "V": -0.036}, "spins along a": {"Pb": -0.009, "V": -0.035}}}, "structure": {"cell": {"a": 6.842, "c": 18.42}, "sites": [["Na", "3a", 0, 0, 0], ["Na", "3a", 0, 0, 0.489], ["Pb", "3a", 0, 0, 0.1953], ["V", "3a", 0, 0, 0.6862], ["Cl", "9b", 0.0125, 0.3668, 0.4257], ["Cl", "9b", 0.0408, 0.6583, 0.268]], "relaxed_in": "r²SCAN+U+rVV10 (U = 1 eV on V)", "starting_structure": "a calculated one from the Alexandria database"}, "ground_state": {"method": "r²SCAN+U+rVV10", "program": "dft", "energy_above_hull_meV_per_atom": 51, "magnetic_order": "ferromagnetic", "kind_of_order_is_decided_in_this_method": false}, "notes_on_the_results": {"notes": ["Spin–orbit coupling is added to the collinear state by second variation. In r²SCAN the spin moments within atomic spheres are V 2.49 μB. This calculation leaves out the U, so its moments and gap differ from the ground state's. Without spin–orbit coupling, and on a rough k-mesh, the gap is about 2.2 eV.", "The spins come out lying in the plane at right angles to c. Along c they cost 0.0069 meV per magnetic atom more, so K = −0.0044 MJ/m³, to within about 0.0001 from the k-points and their smearing. K is less than semilocal functionals usually miss by in an insulator, so which direction is easier isn't settled.", "In meV per magnetic atom, the energy along a less that along c is made of −0.0060 from spin–orbit coupling in second variation and −0.0008 from the dipolar fields between the atoms (without a sample's shape). Half the change in each element's spin–orbit energy is Na +0.0000, Pb +0.0052, V −0.0103, Cl −0.0007. That splits what two elements cause together equally between them, and would add up to the first part if second order were exact.", "Orbital moments are means over a site's atoms, projected on orthogonalised (Löwdin) atomic orbitals, in second variation, and positive where parallel to the atom's spin.", "The anisotropy field 2|K|/M would be 0.079 T, but no field, magnetic hardness or energy product is given as a value, since K's sign isn't settled.", "The dipolar part is summed over the spin density of the run without spin–orbit coupling. It leaves out each atom's field on itself, taking an atom to be all the points that lie nearest to it. With touching spheres as the atoms, it would be −0.0009 meV per magnetic atom, in place of −0.0008.", "In its projected form, r²SCAN sees the spin density only along the direction that is being tested, so a tilt of the spins away from that direction has no exchange field.", "The finest k-mesh has 400 points, with a smearing of 0.05 eV. The directions are compared by their free energies at that smearing. The PAW data and the cutoff, of 429 eV, are the defaults of the DFT code.", "The remaining notes are on the crystal's structure and ground state.", "The magnetic order is undecided, since the lowest states are too close to rank with confidence.", "The gap depends on the order: in r²SCAN+U+rVV10 and on the same k-points, another state, with opposed spins and no net moment, has a gap that is 0.20 eV wider."]}, "run_times": {"this_property": ["r²SCAN single point (10 atoms, 50 k-points, spin-polarised): 19 s on 4 vCPUs (Intel Xeon).", "NumPy and SciPy, dipolar sum over the spin density: 13 s on 4 vCPUs (Intel Xeon).", "r²SCAN single point with force-theorem magnetic anisotropy, continued from the converged state, 2 runs (10 atoms, 50 k-points, spin-polarised): 63 s and 2.8 min (400-point k-mesh for the non-self-consistent bands) on 4 vCPUs (Intel Xeon).", "Together these used 18 vCPU-minutes."]}}